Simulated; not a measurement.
{"material": "amorphous Al₅₁Y₂₆Hf₁₈Ti₅ oxide", "family": "amorphous high-κ oxides", "design": {"base": "Al", "second": "Y", "second_percent": 26, "third": "Hf", "third_percent": 18, "fourth": "Ti", "fourth_percent": 5, "nitrogen": 0}, "nominal_atomic_percent": {"Al": 19.5, "Hf": 6.88, "O": 61.76, "Ti": 1.91, "Y": 9.94}, "method": "One cell of this glass, which learned potentials quenched from the melt and DFT then relaxed. One cell's values scatter about the glass's. Springs kept the hot anions from pairing. So fast a quench leaves more disorder than a real glass has, and the composition may really crystallise or unmix. VASP then calculated the cells in r²SCAN+rVV10 at one k-point, without spin. A cell counts as relaxed if no force is over 0.15 eV/Å. A learned potential proposes how the ions follow a strain or a field, and directions in which it slides are pinned. That can leave one cell's modulus a fifth too high. The moduli are Voigt's averages, an upper bound. Neighbours are counted within 1.32 times the cation's usual distance to its three nearest anions, and their means are over the cations. The mean bond length averages each kind of bond's median. The formation energy is from the elements' crystals and molecules, whose runs had their own cutoff and k-meshes, with no correction. The electrons' responses are plain r²SCAN's. The spectrum is of independent electrons on a finer mesh, with the empty bands raised by HSE06's shift. Tauc's line is fitted where α is 30,000 to 200,000 per cm, and no gap is given where it ends well below the cells' lowest transitions. The index is at 633 nm, from ε∞ in a finite field, with that spectrum's dispersion.", "check_against_measurements": {"summary": "Against measurements on dense films and bulk glasses of oxides and oxynitrides, this method's mean error, and its root-mean-square error in a change, were: density 1% low and 5% (45 cases); Young's modulus 18% low and 21% (29 cases); index 1% high and 3% (34 cases); dielectric constant κ 3% low and 37% (76 cases); Tauc gap 13% low and 23% (31 cases, and 1 with no value). Over amorphous materials of all sorts, they were 1% high and 2% for 50 bond lengths, and 1% high and 13% for 53 coordination numbers. No formation energy or thermal conductivity was compared.", "properties": {"density": {"bar": "met", "least_change_taken_as_resolved": "12%"}, "Young's modulus": {"bar": "missed, with an error in a change of 21% (23% among films), against a bar of 11% and 64% for predicting no change", "least_change_taken_as_resolved": "26%"}, "refractive index": {"bar": "missed, with an error in a change of 4.1% among films, against a bar of 3.5% and 19% for predicting no change", "least_change_taken_as_resolved": "7%"}, "dielectric constant κ": {"bar": "missed, with an error in a change of 37% (45% among films), against a bar of 15% and 90% for predicting no change", "least_change_taken_as_resolved": "57%"}, "Tauc gap": {"bar": "missed, with an error in a change of 23%, against a bar of 9% and 39% for predicting no change", "least_change_taken_as_resolved": "26%"}, "mean bond length": {"bar": "missed, with an error in a change of 2.7% among films, against a bar of 2% and 22% for predicting no change", "least_change_taken_as_resolved": "4%"}, "mean coordination number": {"bar": "missed, with an error in a change of 13% (15% among films), against a bar of 10% and 69% for predicting no change", "least_change_taken_as_resolved": "17%"}}}, "atoms_in_the_cell": {"Al": 19, "Hf": 7, "O": 63, "Ti": 2, "Y": 11}, "density_g_per_cm3": 5.229, "youngs_modulus_gpa": 148.199, "mean_coordination": 5.487, "mean_bond_length_angstrom": 2.05, "formation_energy_ev_per_atom": -3.521, "bulk_modulus_gpa": 126.024, "shear_modulus_gpa": 56.824, "failures": [], "structure_from_the_learned_potential": {"cubic_cell_side_angstrom": 10.692, "positions_angstrom": {"Al": [[0.407, 9.09, 5.174], [9.672, 5.102, 4.487], [7.066, 1.418, 6.674], [5.709, 4.436, 6.83], [4.452, 7.353, 0.83], [4.58, 5.449, 4.529], [10.015, 8.722, 2.521], [7.537, 6.673, 2.202], [7.845, 9.022, 0.531], [3.125, 0.443, 7.291], [0.116, 5.471, 10.612], [0.62, 9.511, 8.239], [0.978, 2.2, 8.282], [2.577, 0.147, 10.027], [1.482, 8.404, 0.645], [1.992, 2.959, 0.259], [8.745, 8.802, 8.437], [5.345, 8.201, 3.564], [10.54, 3.231, 2.511]], "Hf": [[1.552, 0.518, 2.779], [8.177, 9.849, 5.118], [3.256, 4.901, 9.215], [8.0, 3.932, 0.824], [4.477, 0.514, 4.765], [8.725, 1.165, 9.328], [7.183, 3.26, 4.133]], "O": [[4.563, 9.741, 3.252], [5.351, 1.177, 1.019], [9.019, 10.015, 3.248], [6.254, 5.044, 4.796], [10.171, 5.351, 8.974], [5.725, 7.154, 2.173], [1.67, 1.635, 9.904], [0.609, 9.617, 1.664], [7.135, 5.417, 7.307], [8.389, 5.911, 3.568], [10.255, 8.012, 8.588], [1.305, 2.497, 1.764], [2.887, 7.65, 1.556], [1.803, 5.975, 5.51], [9.674, 10.322, 8.484], [1.691, 4.637, 10.547], [5.775, 1.776, 3.765], [3.902, 9.756, 6.493], [9.427, 8.304, 5.459], [8.732, 2.818, 2.56], [2.471, 6.433, 8.313], [7.636, 8.858, 7.083], [1.691, 9.311, 9.752], [3.513, 1.692, 6.123], [7.6, 2.015, 0.201], [6.431, 3.832, 2.239], [10.127, 2.535, 9.154], [6.844, 8.393, 4.398], [7.473, 5.858, 0.655], [3.97, 0.448, 8.894], [5.22, 7.426, 7.749], [8.74, 10.495, 0.27], [0.169, 1.825, 3.806], [4.559, 6.035, 10.418], [1.45, 0.439, 7.769], [2.915, 0.034, 1.079], [10.112, 10.645, 5.708], [3.763, 3.203, 0.132], [6.608, 9.66, 1.617], [8.063, 1.285, 4.806], [7.487, 8.35, 9.632], [8.954, 3.583, 5.086], [8.674, 1.832, 7.226], [5.052, 4.162, 8.5], [9.987, 4.312, 1.016], [4.744, 8.925, 10.689], [8.66, 7.943, 1.668], [1.672, 10.087, 4.349], [9.589, 5.706, 6.132], [3.484, 4.571, 3.508], [1.249, 8.613, 6.726], [6.226, 0.034, 5.948], [0.482, 6.968, 0.758], [2.256, 3.501, 8.036], [6.35, 2.927, 6.22], [4.201, 7.169, 4.436], [7.482, 3.987, 9.506], [0.381, 2.745, 6.56], [0.377, 7.881, 3.682], [4.144, 4.985, 6.188], [6.751, 0.886, 8.466], [3.231, 1.45, 3.427], [0.362, 4.626, 3.533]], "Ti": [[4.785, 10.198, 1.348], [9.91, 1.741, 5.432]], "Y": [[2.303, 3.717, 5.767], [6.489, 6.088, 9.325], [1.817, 6.358, 3.25], [0.466, 6.528, 7.363], [4.395, 2.916, 2.275], [8.971, 4.038, 7.701], [3.366, 7.475, 6.568], [5.667, 9.48, 8.055], [7.749, 0.808, 2.066], [7.701, 6.862, 5.747], [5.573, 2.309, 9.718]]}}, "structure_relaxed_by_dft": {"cubic_cell_side_angstrom": 10.687, "positions_angstrom": {"Al": [[0.408, 9.093, 5.182], [9.667, 5.106, 4.497], [7.067, 1.412, 6.664], [5.696, 4.421, 6.813], [4.449, 7.352, 0.815], [4.564, 5.436, 4.52], [10.009, 8.732, 2.527], [7.538, 6.674, 2.202], [7.856, 9.017, 0.527], [3.12, 0.44, 7.277], [0.119, 5.473, 10.623], [0.619, 9.51, 8.238], [0.982, 2.201, 8.271], [2.583, 0.155, 10.025], [1.482, 8.409, 0.649], [1.987, 2.96, 0.26], [8.742, 8.8, 8.437], [5.333, 8.187, 3.555], [10.534, 3.223, 2.527]], "Hf": [[1.554, 0.529, 2.781], [8.167, 9.835, 5.117], [3.256, 4.895, 9.205], [8.009, 3.934, 0.829], [4.478, 0.504, 4.766], [8.725, 1.172, 9.323], [7.175, 3.249, 4.141]], "O": [[4.567, 9.737, 3.251], [5.358, 1.169, 1.006], [8.995, 10.016, 3.242], [6.235, 5.028, 4.788], [10.16, 5.356, 8.989], [5.722, 7.152, 2.158], [1.681, 1.642, 9.891], [0.61, 9.625, 1.665], [7.128, 5.389, 7.294], [8.379, 5.902, 3.567], [10.256, 8.014, 8.592], [1.284, 2.482, 1.756], [2.894, 7.667, 1.555], [1.794, 5.97, 5.509], [9.669, 10.323, 8.476], [1.695, 4.639, 10.545], [5.795, 1.74, 3.736], [3.901, 9.752, 6.476], [9.421, 8.302, 5.452], [8.733, 2.805, 2.567], [2.486, 6.444, 8.311], [7.637, 8.852, 7.08], [1.687, 9.318, 9.755], [3.51, 1.695, 6.115], [7.609, 2.02, 0.201], [6.435, 3.809, 2.227], [10.132, 2.537, 9.157], [6.83, 8.382, 4.394], [7.48, 5.859, 0.653], [3.966, 0.441, 8.881], [5.241, 7.411, 7.722], [8.744, 10.49, 0.27], [0.169, 1.823, 3.817], [4.558, 6.032, 10.402], [1.444, 0.443, 7.76], [2.922, 0.05, 1.085], [10.106, 10.641, 5.707], [3.761, 3.196, 0.131], [6.601, 9.641, 1.602], [8.054, 1.286, 4.847], [7.476, 8.35, 9.626], [8.943, 3.588, 5.087], [8.667, 1.848, 7.231], [5.047, 4.155, 8.483], [9.993, 4.314, 1.038], [4.738, 8.924, 10.66], [8.664, 7.941, 1.67], [1.668, 10.096, 4.355], [9.58, 5.71, 6.14], [3.466, 4.549, 3.508], [1.256, 8.611, 6.73], [6.223, 0.023, 5.95], [0.492, 6.966, 0.775], [2.246, 3.512, 8.02], [6.326, 2.908, 6.2], [4.182, 7.154, 4.413], [7.472, 3.979, 9.504], [0.372, 2.751, 6.563], [0.382, 7.893, 3.684], [4.131, 4.982, 6.181], [6.759, 0.88, 8.461], [3.231, 1.459, 3.44], [0.366, 4.613, 3.556]], "Ti": [[4.786, 10.188, 1.338], [9.895, 1.741, 5.445]], "Y": [[2.284, 3.71, 5.731], [6.487, 6.082, 9.308], [1.815, 6.36, 3.249], [0.477, 6.519, 7.369], [4.399, 2.904, 2.269], [8.97, 4.043, 7.699], [3.373, 7.468, 6.559], [5.662, 9.476, 8.061], [7.709, 0.814, 2.058], [7.682, 6.856, 5.759], [5.586, 2.316, 9.706]]}}, "run_times": ["melt and quench on the learned potential PET-MAD-S 1.6 (with VASP's single points, to correct its pressure), 6 runs (102 atoms): 3,004 to 5,283 s each on 4 vCPUs (AMD EPYC, Intel Xeon).", "r²SCAN+rVV10 relaxation in VASP, 6 runs (102 atoms): 308 to 689 s each on 16 vCPUs (AMD EPYC, Intel Xeon).", "r²SCAN response to a field in VASP, 4 runs (102 atoms): 1,110 to 2,008 s each on 16 vCPUs (AMD EPYC, Intel Xeon).", "r²SCAN+rVV10 force constants in VASP, 4 runs (102 atoms): 494 to 1,177 s each on 16 vCPUs (AMD EPYC, Intel Xeon).", "r²SCAN+rVV10 elastic constants in VASP, 6 runs (102 atoms): 743 to 1,965 s each on 16 vCPUs (AMD EPYC).", "HSE06 levels in VASP, 4 runs (102 atoms): 159 to 418 s each on 16 vCPUs (AMD EPYC).", "r²SCAN optical spectrum in VASP, 4 runs (102 atoms): 395 to 678 s each on 16 vCPUs (AMD EPYC, Intel Xeon)."]}